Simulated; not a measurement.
{"formula": "ScTi2VO6", "space_group": "P1", "property": "relaxed structure and formation energy", "method": {"name": "r²SCAN+U (U = 1.4 eV on Ti and 1 eV on V)", "program": "dft", "known_error": "On oxides and halides with a U in our tests, it missed measured formation enthalpies by 0.03 eV per atom and volumes by 1% on average. Its competing phases and elements may have used any of our builds. Put on one zero, their energies agreed within 0.13 meV per atom in nine of ten, but about one magnetic run in fifty ended in another state."}, "notes": ["A learned potential took the relaxation's first steps, and DFT finished it. No distortion of lower symmetry was looked for, except any that an order of spins or orbitals brings, so the crystal may be unstable against one.", "The hull is built from a list of measured and predicted phases of these elements, in the same method. Most of those were relaxed by a learned potential and then loosely by DFT, which in a few left the potential's cell as it was.", "The energies of the metals with a U, and of O₂, F₂ and Cl₂, each have a shift that is fitted to measured formation enthalpies.", "A label such as Ti1 counts that element's sites, in the structure's order.", "The formation energy is relative to hcp Sc (ferromagnetic in r²SCAN, unlike the real metal; the moments lower that metal by about 40 meV per Sc atom), Ti's fitted energy, V's fitted energy and O₂'s fitted energy.", "Our list of phases has no other structure of this formula, so none was compared.", "Its gap is called direct or indirect in the zone of the magnetic cell, which is twice as large as the crystal's primitive cell and folds its bands.", "In our tests on oxides, the gap in r²SCAN with a U missed measured ones by 0.5 eV on average, and was about as often too wide as too narrow.", "r²SCAN+U can choose the wrong magnetic order, or give one to a crystal that really has none.", "With a U, an order of the d orbitals can distort a crystal far more than it really does."], "caution": "Some of these results are doubtful; see the notes after them.", "structure": {"cell": {"a": 5.166, "b": 5.179, "c": 5.53, "alpha": 90.71, "beta": 117.22, "gamma": 119.69}, "sites": [["Sc", "1a", 0, 0, 0], ["Ti", "1a", 0.5776, 0.2913, 0.8607], ["Ti", "1a", 0.5817, 0.7907, 0.3739], ["V", "1a", 0.9848, 0.4976, 0.4704], ["O", "1a", 0.0794, 0.6809, 0.1611], ["O", "1a", 0.1118, 0.9306, 0.6773], ["O", "1a", 0.4867, 0.413, 0.1723], ["O", "1a", 0.4943, 0.5755, 0.6814], ["O", "1a", 0.7537, 0.1814, 0.6718], ["O", "1a", 0.7617, 0.0898, 0.164]], "relaxed_in": "r²SCAN+U (U = 1.4 eV on Ti and 1 eV on V)", "before_relaxation": {"source": "a calculated one from the Alexandria database", "space_group": "R3", "cell": {"a": 5.212, "c": 14.114}, "sites": [["Sc", "3a", 0, 0, 0], ["Ti", "3a", 0, 0, 0.2071], ["Ti", "3a", 0, 0, 0.7111], ["V", "3a", 0, 0, 0.5078], ["O", "9b", 0.0402, 0.3479, 0.2757], ["O", "9b", 0.0481, 0.6986, 0.7743]]}}, "values": {"formation_energy_eV_per_atom": -3.199, "energy_above_hull_meV_per_atom": 26, "band_gap_eV": 0.96, "gap_is_direct": false, "least_direct_gap_eV": 1.1, "density_g_per_cm3": 4.39, "volume_Å3_per_atom": 10.87, "magnetic_order": "antiferromagnetic", "kind_of_order_is_decided_in_this_method": true, "net_moment_μB_per_formula_unit": 0.0, "dimensions_of_bonding": 3, "is_polar": true, "nearest_neighbours_Å": {"Ti–O": 1.89, "Sc–O": 2.02, "V–O": 2.09}, "neighbours": {"Sc": "6 O at 2.02 to 2.22 Å [ScO₆ octahedron, angles 77 to 107°]", "Ti1": "6 O at 1.89 to 2.14 Å [TiO₆ octahedron, uneven bonds, angles 79 to 102°]", "Ti2": "6 O at 1.95 to 2.15 Å [TiO₆ octahedron, uneven bonds, angles 80 to 100°]", "V": "6 O at 2.09 to 2.16 Å [VO₆ octahedron, angles 79 to 103°]", "O1, O3, O5 and O6": "1 Sc at 2.02 to 2.22 Å, 2 Ti at 1.90 to 2.14 Å and 1 V at 2.09 to 2.16 Å", "O2 and O4": "2 Ti (1 at 1.89 to 1.90 and 1 at 2.14 to 2.15 Å), 1 V at 2.14 Å and 1 Sc at 2.18 to 2.19 Å"}, "shortest_distances_of_other_pairs_Å": {"Ti–V": 2.85, "Sc–Ti": 2.93, "Sc–V": 3.69, "Ti–Ti": 3.73}, "lowest_mixture_of_other_formulas": [{"formula": "TiVO3", "space_group": "R-3", "share_of_atoms": 0.5, "formation_energy_eV_per_atom": -2.905, "structure_is_from": "the Materials Project"}, {"formula": "Sc2O3", "space_group": "Ia-3", "share_of_atoms": 0.25, "formation_energy_eV_per_atom": -3.946, "structure_is_from": "the Materials Project"}, {"formula": "Ti2O3", "space_group": "Immm", "share_of_atoms": 0.25, "formation_energy_eV_per_atom": -3.146, "structure_is_from": "OQMD"}], "energy_above_that_mixture_meV_per_atom": 26}, "notes_on_the_results": {"notes": ["The crystal's relaxation began in space group R3 with 10 atoms in the primitive cell, and didn't keep that symmetry.", "Through its 6 O, Sc shares a face with 1 Ti, edges with 3 Ti, and corners with 3 Ti and 6 V. Through its 6 O, Ti1 shares a face with 1 V, edges with 3 Sc, and corners with 6 Ti (Ti–O–Ti 136 to 139°) and 3 V. Through its 6 O, Ti2 shares a face with 1 Sc, edges with 3 V, and corners with 3 Sc and 6 Ti (Ti–O–Ti 136 to 139°). Through its 6 O, V shares a face with 1 Ti, edges with 3 Ti, and corners with 6 Sc and 3 Ti.", "Occupations of the d shells' natural orbitals, out of 1 for each spin, with U = 1.4 eV on Ti and 1 eV on V: Ti2, majority 0.93, 0.24, 0.19, 0.14, 0.12 and minority 0.21, 0.19, 0.11, 0.10, 0.09; Ti1, majority 0.29, 0.28, 0.21, 0.18, 0.16 and minority 0.28 × 2, 0.19, 0.16, 0.15; V, majority 0.95, 0.94, 0.88, 0.17, 0.16 and minority 0.14 × 2, 0.06, 0.05, 0.04.", "The electrons with a U may settle in several states, and this is the lowest that a search found in this cell. The orbitals with a U have less symmetry than the starting structure, and the atoms were free to follow."]}, "run_times": {"relaxation_and_ground_state": ["The learned potential PET-OMat, first guess at the structure, which DFT may not use (10 atoms): 15 s on 4 vCPUs (AMD EPYC).", "r²SCAN+U single point, 14 runs: from 15 s (10 atoms, 5×5×5 k-mesh, light settings) to 59 s (10 atoms, 100 k-points, spin-polarised) on 4 vCPUs (AMD EPYC), summing to 7.2 min.", "r²SCAN+U single point, 20 runs (spin-polarised): from 25 s (20 atoms, 72 k-points, light settings) to 1.9 min (40 atoms, 36 k-points, light settings) on 16 vCPUs (AMD EPYC), summing to 15 min.", "r²SCAN+U search for the lowest filling of the orbitals, 3 runs (spin-polarised, light settings): from 23 s (20 atoms, 12 k-points) to 2.6 min (10 atoms, 3×3×3 k-mesh) on 4 vCPUs (AMD EPYC), summing to 5.1 min.", "r²SCAN+U relaxation, 9 runs (spin-polarised): from 32 s (10 atoms, 7×7×7 k-mesh, 2 steps) to 2.0 min (20 atoms, 96 k-points, 10 steps) on 16 vCPUs (AMD EPYC), summing to 10 min.", "r²SCAN+U single point with band energies, 2 runs (20 atoms, 192 k-points, spin-polarised): 78 s (bands at 67 k-points) and 1.9 min (bands at 305 k-points) on 16 vCPUs (AMD EPYC).", "Together these used 8.4 vCPU-hours."]}}